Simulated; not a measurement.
{"formula": "VGe2", "space_group": "P6_222", "property": "magnetic ordering temperature, exchange couplings and magnons", "method": {"name": "r²SCAN linear response, with a classical Monte Carlo", "program": "The DFT code and UppASD 6.0.2"}, "notes": ["The spins are turned slightly, with all the electrons free to relax, and the energy is mapped on E = −Σ J e·e over pairs of unit vectors, so a positive J favours parallel spins.", "The Curie–Weiss temperature is much rougher than an ordering temperature, and can have the wrong sign where couplings compete.", "A coupling's neighbours are the number of such pairs that an atom of its first site has, on average."], "caution": "Some of these results are doubtful; see the notes after them.", "structure": {"cell": {"a": 4.775, "c": 6.582}, "sites": [["V", "3c", 0.5, 0, 0], ["Ge", "6i", 0.1662, 0.3324, 0]], "relaxed_in": "r²SCAN", "starting_structure": "a calculated one from the Materials Project"}, "values": {"curie_temperature_K": 32, "mean_field_temperature_K": 44, "curie_weiss_temperature_K": 44, "model_keeps_the_order": true, "magnon_bandwidth_meV": 115, "spin_wave_stiffness_meV_Å2": 683, "exchange_stiffness_pJ_per_m": 2.6, "mean_spins_with_what_they_induce_μB": {"V": 0.4}, "chief_couplings": [{"pair": "V–V", "distance_Å": 3.24, "neighbours": 4, "J_meV": 0.37}, {"pair": "V–V", "distance_Å": 4.78, "neighbours": 2, "J_meV": 2.17}, {"pair": "V–V", "distance_Å": 4.78, "neighbours": 4, "J_meV": -0.9}, {"pair": "V–V", "distance_Å": 5.0, "neighbours": 4, "J_meV": 0.88}, {"pair": "V–V", "distance_Å": 6.03, "neighbours": 4, "J_meV": -1.15}, {"pair": "V–V", "distance_Å": 6.58, "neighbours": 2, "J_meV": -0.56}, {"pair": "V–V", "distance_Å": 7.49, "neighbours": 4, "J_meV": 0.43}, {"pair": "V–V", "distance_Å": 8.13, "neighbours": 4, "J_meV": 0.26}, {"pair": "V–V", "distance_Å": 8.13, "neighbours": 8, "J_meV": 0.18}]}, "ground_state": {"method": "r²SCAN", "program": "dft", "energy_above_hull_meV_per_atom": 95, "magnetic_order": "ferromagnetic"}, "notes_on_the_results": {"notes": ["In this calculation it is a metal.", "All of one atom's couplings add up to: V +11.4 meV. The model fades them out between 12 and 24 Å, and each sum is of the faded ones, though the chief couplings are given whole. Couplings that aren't listed change these sums markedly.", "In the model this order is stable against every small turn, so no spiral, canting or other order lies lower.", "Moments this small change their size as they turn, which the model leaves out, so the temperatures may be wrong by a factor of two or more. Couplings that oppose this order cancel 55% of those that favour it. The Monte Carlo's figure is sensitive to errors in that share.", "The magnons are from linear spin-wave theory without anisotropy. Their stiffness is the geometric mean of three principal values that run from 410 to 880 meV Å². The higher magnons would be broadened by the electrons' spin flips. The model holds these small moments at a fixed size, so its magnons may be far off.", "The response is on a k-mesh of 968 points, with a smearing of 0.1 eV.", "A metal's distant couplings converge slowly. In our test on 142 metals of up to 16 atoms, by the force theorem, a k-mesh 1.5 times as fine, with the couplings faded out by 36 Å, changed the mean-field temperature by a median 1%. It changed those stiffnesses and magnon speeds that we would give as values by a median 3%, and one in ten by over 14%, and it reversed the order's stability against small turns in 9 of the metals.", "The remaining notes are on the crystal's structure and ground state.", "Learned potentials relaxed some other structures of this formula and put them higher, and DFT didn't calculate them, so one may still be lower.", "DFT often gives a metal weak moments that the real one lacks, so this one's may not be real."]}, "run_times": {"this_property": ["r²SCAN single point (9 atoms, 144 k-points, spin-polarised, light settings): 14 s on 4 vCPUs (AMD EPYC).", "r²SCAN single point with exchange couplings (9 atoms, 968 k-points, spin-polarised): 6.0 min on 16 vCPUs (Intel Xeon).", "UppASD, classical Heisenberg Monte Carlo temperature scan with the model's ground state and spin waves (3 spins and 1,992 couplings per cell, supercells of some thousands of spins): 3.3 min on 4 vCPUs (AMD EPYC).", "Together these used 1.8 vCPU-hours."]}}